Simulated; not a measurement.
{"formula": "Ba2Au5Ga2", "space_group": "P4/mmm", "property": "Mössbauer parameters", "of": {"nucleus": "197Au"}, "method": {"name": "r²SCAN", "program": "dft", "known_error": "Those of linear gold(I) were 11 to 38% too small, and those of square-planar gold(III) up to 1.9 mm/s off, most of all where the measured one is near zero."}, "notes": ["Spin–orbit coupling is left out, which can move the gradients at and beside Au. In our tests it moved some heavy elements' by next to nothing, and Bi's in Bi₂Se₃ by over half.", "The line was fitted to shifts from −1.47 to +2.45 mm/s, so one outside that range may be further off."], "values": {"sites": {"Au1": {"isomer_shift_mm_per_s": null, "quadrupole_splitting_mm_per_s": -1.43, "Vzz_1e21_V_per_m2": -13.5, "asymmetry": 0, "Vzz_axis": "along c (towards a neighbouring Ga)"}, "Au2": {"isomer_shift_mm_per_s": null, "quadrupole_splitting_mm_per_s": -3.27, "Vzz_1e21_V_per_m2": -30.8, "asymmetry": 0.1, "Vzz_axis": "at right angles to c"}}}, "structure": {"cell": {"a": 4.978, "c": 8.89}, "sites": [["Ba", "1a", 0, 0, 0], ["Ba", "1b", 0, 0, 0.5], ["Au", "1c", 0.5, 0.5, 0], ["Au", "4i", 0, 0.5, 0.2462], ["Ga", "2h", 0.5, 0.5, 0.3215]], "relaxed_in": "r²SCAN", "starting_structure": "a calculated one from the Alexandria database"}, "ground_state": {"method": "r²SCAN", "program": "dft", "energy_above_hull_meV_per_atom": 108, "magnetic_order": "none"}, "notes_on_the_results": {"notes": ["The parameters are for atoms at rest. Velocities are for the γ ray of 77.3 keV. The splitting has the sign of eQVzz, for the ground level's tabulated quadrupole moment Q of +547 mb (Stone, IAEA, INDC(NDS)-0833, 2021). A site's number counts its element's sites in the structure's order.", "At Au1 the isomer shift comes out as +3.90 mm/s.", "At Au2 the isomer shift comes out as +5.89 mm/s.", "By Löwdin's projections in the DFT code, Au1's d orbitals hold 9.74 electrons, and dxy + dx²−y² − (dxz + dyz)/2 − dz² is +0.03, with z along the axis of Vzz; Au2's d orbitals hold 9.68 electrons, and dxy + dx²−y² − (dxz + dyz)/2 − dz² is +0.07, with z along the axis of Vzz. These counts move charge from anions to cations, so they compare only between sites with like neighbours, and to about 0.03 electron. A positive imbalance makes Vzz more positive, but uneven p orbitals, which aren't counted, often outweigh it.", "The isomer shift is against a source in Pt, from the density at the nucleus by a straight line that is fitted to the measured shifts of 12 sites. It misses those by nearly a fifth of their range, so the shift isn't given as a value."]}, "run_times": {"this_property": ["r²SCAN single point with electric field gradients (9 atoms, 1,728 k-points): 2.9 min on 4 vCPUs (Intel Xeon).", "r²SCAN single point with electric field gradients on a coarser k-mesh as a check (9 atoms, 810 k-points): 23 s on 4 vCPUs (Intel Xeon).", "r²SCAN single point (9 atoms, 384 k-points): 16 s on 4 vCPUs (AMD EPYC).", "Together these used 14 vCPU-minutes."]}}